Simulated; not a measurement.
{"formula": "Ba2B2O5", "space_group": "P2_1/c", "property": "electric field gradients and quadrupole couplings", "method": {"name": "r²SCAN", "program": "dft", "known_error": "In our tests on 74 crystals, 83 quadrupole couplings of various elements lay typically 10% from the measured ones, and within 25% four times in five, though small ones can be far off."}, "notes": ["The gradients are for atoms at rest. Vzz is the tensor's principal value of largest size. A coupling is the size of eQVzz/h, for the isotope's tabulated quadrupole moment Q (Stone, IAEA, INDC(NDS)-0833, 2021). A site's number counts its element's sites in the structure's order.", "The remaining notes are on the crystal's structure and ground state.", "The gap in r²SCAN is typically 20 to 30% too narrow, by our tests."], "structure": {"cell": {"a": 10.67, "b": 4.251, "c": 13.24, "beta": 105.13}, "sites": [["Ba", "4e", 0.078, 0.224, 0.4101], ["Ba", "4e", 0.4011, 0.7456, 0.8616], ["B", "4e", 0.2035, 0.1775, 0.185], ["B", "4e", 0.3232, 0.6628, 0.5706], ["O", "4e", 0.0864, 0.216, 0.1154], ["O", "4e", 0.2235, 0.7201, 0.4854], ["O", "4e", 0.2328, 0.2287, 0.7868], ["O", "4e", 0.3086, 0.0178, 0.1578], ["O", "4e", 0.4474, 0.7447, 0.0778]], "relaxed_in": "r²SCAN", "starting_structure": "a calculated one from the Materials Project"}, "values": {"sites": {"Ba1": {"Vzz_1e21_V_per_m2": 12.3, "asymmetry": 0.55, "isotope": "137Ba", "quadrupole_coupling_size_MHz": 69.9, "highest_NQR_line_MHz": 36.7}, "Ba2": {"Vzz_1e21_V_per_m2": 12.0, "asymmetry": 0.62, "isotope": "137Ba", "quadrupole_coupling_size_MHz": 68.8, "highest_NQR_line_MHz": 36.5}, "B1": {"Vzz_1e21_V_per_m2": 2.56, "asymmetry": 0.55, "Vzz_axis": "at 89° to its shortest bond (to O)", "isotope": "11B", "quadrupole_coupling_size_MHz": 2.51, "highest_NQR_line_MHz": 1.32}, "B2": {"Vzz_1e21_V_per_m2": 2.55, "asymmetry": 0.51, "Vzz_axis": "at 89° to its shortest bond (to O)", "isotope": "11B", "quadrupole_coupling_size_MHz": 2.51, "highest_NQR_line_MHz": 1.31}, "O1": {"Vzz_1e21_V_per_m2": -6.03, "asymmetry": 0.57, "isotope": "17O", "quadrupole_coupling_size_MHz": 3.74, "highest_NQR_line_MHz": 1.06}, "O2": {"Vzz_1e21_V_per_m2": -5.98, "asymmetry": 0.54, "isotope": "17O", "quadrupole_coupling_size_MHz": 3.7, "highest_NQR_line_MHz": 1.06}, "O3": {"Vzz_1e21_V_per_m2": -6.41, "asymmetry": 0.39, "isotope": "17O", "quadrupole_coupling_size_MHz": 3.97, "highest_NQR_line_MHz": 1.16}, "O4": {"Vzz_1e21_V_per_m2": 8.4, "asymmetry": 0.58, "isotope": "17O", "quadrupole_coupling_size_MHz": 5.2, "highest_NQR_line_MHz": 1.47}, "O5": {"Vzz_1e21_V_per_m2": -6.03, "asymmetry": 0.46, "isotope": "17O", "quadrupole_coupling_size_MHz": 3.73, "highest_NQR_line_MHz": 1.08}}}, "ground_state": {"method": "r²SCAN", "program": "dft", "energy_above_hull_meV_per_atom": 11, "magnetic_order": "none"}, "notes_on_the_results": {"notes": ["By Löwdin's projections, B1's p orbital along the axis of Vzz holds 0.55 electrons, and the two across it 0.64 each on average; B2's p orbital along the axis of Vzz holds 0.55 electrons, and the two across it 0.64 each on average. These counts move charge from anions to cations, so they compare only between sites with like neighbours, and to about 0.03 electron. In our tests an imbalance of under 0.2 electron followed the gradient poorly.", "The remaining notes are on the crystal's structure and ground state.", "Another structure of this formula, one from the Materials Project in space group P2_1/c too but with its atoms arranged differently, lies 7 meV per atom below the crystal."]}, "run_times": {"this_property": ["r²SCAN single point with electric field gradients (36 atoms, 72 k-points): 18 s on 16 vCPUs (AMD EPYC).", "r²SCAN single point (36 atoms, 72 k-points): 25 s on 16 vCPUs (AMD EPYC).", "Together these used 11 vCPU-minutes."]}}